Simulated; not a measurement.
{"formula": "LaCrAl11", "space_group": "C2/m", "property": "Bader charges", "method": {"name": "r²SCAN, with Bader's analysis of the density", "program": "our DFT code", "known_error": "In our tests on over 100 crystals, our DFT code's and VASP's mean charges of an element differed by 0.01 e in the median, and by about 0.3 e at most, in perchlorates, where our DFT code's match a calculation with all the electrons."}, "notes": ["Sites are numbered by element in the order of the structure's list, and are given only where an element's atoms differ by 0.05 e or more.", "A Bader charge is not an oxidation state: in a salt it's usually smaller, and in an alloy it also counts how the atoms share the space.", "Our own script averages the atoms' charges, and gives any maximum of the density on a bond between two like atoms of a non-metal or metalloid to those atoms.", "Electrons between the atoms, as in an electride, count as an atom's unless the density has a maximum there.", "The remaining notes are on the crystal's structure and ground state.", "r²SCAN puts the magnetic metals Cr, Fe and Co too low in energy beside many of their compounds, so one that has been made can seem unstable, most of all where that element is among its competing phases.", "r²SCAN can give a metal moments that are too large, or that the real one lacks, and can choose the wrong order."], "values": {"mean_charges_e": {"La": 1.29, "Cr": -0.61, "Al": -0.06}, "charges_of_unlike_sites_e": {"Al1": -0.11, "Al2": -0.23, "Al3": -0.16, "Al4": 0.13}, "mean_basin_volumes_Å3": {"La": 22.3, "Cr": 17.1, "Al": 16.9}}, "structure": {"cell": {"a": 5.255, "b": 12.853, "c": 7.147, "beta": 111.15}, "sites": [["La", "2a", 0, 0, 0], ["Cr", "2d", 0, 0.5, 0.5], ["Al", "2c", 0, 0, 0.5], ["Al", "4e", 0.25, 0.25, 0], ["Al", "8j", 0.1111, 0.3889, 0.2307], ["Al", "8j", 0.1926, 0.1743, 0.3609]], "relaxed_in": "r²SCAN", "starting_structure": "a calculated one from the Alexandria database"}, "ground_state": {"method": "r²SCAN", "program": "our DFT code", "energy_above_hull_meV_per_atom": 26, "magnetic_order": "antiferromagnetic"}, "run_times": {"this_property": ["Our DFT code, r²SCAN single point with Bader charges (26 atoms, 192 k-points, spin-polarised): 79 s on 16 vCPUs (AMD EPYC)."]}}